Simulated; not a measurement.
{"formula": "K2LiAlP2", "space_group": "Ibam", "property": "point defect", "of": {"defect": "K on Li's site"}, "method": {"name": "r²SCAN supercell at one k-point, searched from several starting structures in PBEsol, corrected for its size, and set against HSE06's band edges", "program": "VASP 6.6.1, with our DFT code for the band edges and the permittivity, and pydefect 0.10.1 for the correction"}, "notes": ["Charges from +2 to −2 were calculated, in a supercell of 60 atoms whose images lie 12.1 Å apart. There, at one mean-value k-point, away from Γ, VASP relaxed 15 defect structures with PBEsol, and then, with r²SCAN, the best at each charge that the defect held. A relaxation stops, often at its first step in the second functional, once it is predicted to gain under 4 meV more in the first or 8 meV in the second, and that gain is counted. One that runs out of steps may have up to 50 meV left. The size correction (after Kumagai and Oba) uses a static permittivity of 8.3 to 11.1 by axis.", "An electron that might trap itself beside it wasn't sought. Only the nearest neighbours are listed, so longer bonds may be left out. HSE06 often makes so wide a gap too narrow, by a few tenths of an eV or, in the widest, by over 2 eV, so levels may lie further from one edge or both than is given, and one just inside the true gap may be missed. The edges' error also passes into the formation energies of charged states, and of those with a shallow or localised carrier.", "The remaining notes are on the crystal's structure and ground state.", "The gap in r²SCAN is typically 20 to 30% too narrow, by our tests."], "values": {"host_band_gap_eV": 2.64, "stable_charges": [0], "transition_levels": [], "formation_energy_with_fermi_level_at_valence_band_top_eV": {"0": 1.27}, "formation_energy_with_fermi_level_in_mid_gap_eV": 1.27, "growth_for_these_energies": {"favours_the_defect": "most", "chemical_potentials_from_elements_at_0_K_eV": {"K": 0.0, "Li": -0.92}, "in_equilibrium_with": ["solid K₃AlP₂ (structure by analogy)"]}, "opposite_growth": {"chemical_potentials_from_elements_at_0_K_eV": {"K": -0.19, "Li": -0.4}, "in_equilibrium_with": ["solid Li₃AlP₂ from our own calculations"], "adds_to_formation_energy_eV": 0.71}}, "structure": {"cell": {"a": 6.145, "b": 14.741, "c": 6.092}, "sites": [["K", "8j", 0.2265, 0.1741, 0], ["Li", "4a", 0, 0, 0.25], ["Al", "4b", 0.5, 0, 0.25], ["P", "8j", 0.2207, 0.4114, 0]], "relaxed_in": "r²SCAN", "starting_structure": "a calculated one from the Materials Project"}, "ground_state": {"method": "r²SCAN", "program": "our DFT code", "energy_above_hull_meV_per_atom": 0, "magnetic_order": "none"}, "notes_on_the_results": {"notes": ["Aligned by the mean electrostatic potential, HSE06's valence-band top lies 0.31 eV below r²SCAN's, and its conduction-band bottom 0.05 eV above r²SCAN's, whose gap is 2.28 eV with the supercell's settings. Unless it is said below, a deep level stays put while those edges move, so its depth changes by that edge's shift.", "The defect is neutral at every Fermi level, with no level in the gap.", "At a charge of 0, it has 4 P at 2.89 Å, 2 Li at 3.15 Å, 2 Al at 3.21 Å and 4 K at 3.36 Å, where Li had 4 P at 2.64 Å, 2 Li at 3.05 Å, 2 Al at 3.07 Å and 4 K at 3.29 Å."], "on_the_method": {"known_error": "This sort of defect wasn't checked systematically, but donors' levels deeper than 0.1 eV were 0.4 eV from measured ones on average, and anion vacancies' 0.6 eV; formation energies were 0.5 eV off for Schottky and Frenkel pairs, nearly all in halides, and a like calculation of neutral oxygen vacancies was 0.8 eV off."}}, "run_times": {"this_property": ["Our DFT code, r²SCAN single point (12 atoms, 32 k-points): 4 s on 4 vCPUs (AMD EPYC).", "Our DFT code, HSE06 single point with band energies (12 atoms, 32 k-points, bands at 8 k-points): 2.7 min on 16 vCPUs (Intel Xeon).", "Our DFT code, r²SCAN single point with band energies (12 atoms, 64 k-points, bands at 4 k-points): 10 s on 4 vCPUs (Intel Xeon).", "Our DFT code, r²SCAN DFPT Γ-point phonons, permittivity and Born charges with their ground state (12 atoms, 64 k-points, further k-points of its own for the field's response): 33 s on 4 vCPUs (AMD EPYC).", "pydefect, finite-size charge corrections, 13 runs: 2 to 3 s each on 4 vCPUs (AMD EPYC), summing to 37 s.", "Its runs, timed or not, include those on the perfect crystal, and any on an element, but not those behind its hull of competing phases."]}}